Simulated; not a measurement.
{"material": "amorphous SiO₂/largely crystalline HfO₂ with an oxide layer of 75% Ho and 25% Nb", "family": "dipole layers between amorphous silica and largely crystalline hafnia", "design": {"dopant": "Nb", "codopant": "Ho", "share": 75}, "added_cations_1e14_per_cm2": {"Ho": 5.44, "Nb": 1.81}, "method": "Learned potentials made this structure. NEP89 quenched the two films, and PET-MAD relaxed them, and then, with every mass set to 25 u, melted the middle of the stack at 5000 K, held it at 3200 K for 4.5 ps, cooled it to 1400 K in 9 ps and then to 100 K, and relaxed it. r²SCAN in our DFT code at 500 eV (PAW, Γ point, dipole correction) then relaxed it for up to 12 steps, towards 0.12 eV/Å. Atoms tagged 0 stayed where the potentials put them, and those tagged 2 moved as one body. The undoped stacks' and crystalline oxides' values were calculated beforehand in our DFT code, with the same PAW files. A threshold shift is the vacuum step of a blank, which is the same stack with a layer of HfO₂, less this stack's. The learned potential is poor for open 4f shells, so it melted Y in place of Ho, and only the DFT relaxation tells the two apart. There Ho is trivalent, with its 4f electrons held in the core, so their levels are left out of the gap.", "check_against_measurements": "This method missed its check: for six elements, differences between mean shifts were 0.32 V off, where 0.25 was allowed and predicting no change gives 0.44. That supports a large change's direction, and not its size. The other quantities are unchecked. No measured shift was compared for Ho. No measured shift was compared for Nb.", "limits": "There is no silicon channel, gate metal or fixed charge, and the layer was put at the interface by hand. The potentials have no explicit long-range electrostatics. PET-MAD's energies favour large dipoles more than r²SCAN's do, so it probably exaggerates differences between layers. The slab's free faces can set its gap. The melt's height is fixed by an assumed volume for each oxide, which the added thickness mostly repeats.", "note": "This is one small glass. Its step scatters from glass to glass by 0.6 to 1.2 V, depending on the layer, so only the mean of many is a prediction. A state's shares are as our DFT code divides it among the atoms, and another division would give other shares.", "caution": "Some of these results are doubtful; see the notes after them.", "zero_of_the_shifts": "The blank only adds HfO₂ to HfO₂, which should shift nothing, yet its vacuum step lies 0.26 ± 0.05 V from that of the stack with no layer, for an unknown cause. So the zero of these shifts is unsure by about that much, and those from the blank were mostly more negative than the measured ones.", "threshold_shift_of_all_cells_V": {"mean": -0.393, "standard_error": 0.077, "cells": 127, "mean_from_the_stack_with_no_layer": -0.137}, "r2SCAN": {"vacuum_step_hafnia_less_silica_eV": -1.561, "slab_gap_eV": 3.583, "highest_filled_state_shares": {"O": 0.94, "Si": 0.0, "Hf": 0.05, "Ho": 0.0, "Nb": 0.0}, "lowest_empty_state_shares": {"O": 0.31, "Si": 0.0, "Hf": 0.07, "Ho": 0.03, "Nb": 0.6}, "threshold_shift_V": -0.3, "largest_force_left_eV_per_angstrom": 0.116, "dopants": {"Ho": {"effective_coordination_number": 5.27, "oxygen_bond_angstrom": 2.264, "share_of_its_oxygens_on_Si": 0.58, "share_of_its_oxygens_on_Hf": 0.42}, "Nb": {"effective_coordination_number": 4.91, "oxygen_bond_angstrom": 1.94, "share_of_its_oxygens_on_Si": 0.18, "share_of_its_oxygens_on_Hf": 0.64}}, "Si_O_Si_bridges": 39, "oxygens_on_one_Si": 19, "O_O_bonds": 0}, "structure_from_the_learned_potentials": {"cell_angstrom": [10.5, 10.5, 29.0], "elements": "O O O O Si O Si O O O O O Si O O Si Si Si O Si Si O O O Si O Si O O Si O O O Si O O O O O Si Si O O Si O O O O O Si Si O O O O O O Si Si O Si O O O Si Si O O Si O O Si O Hf Hf O O O O O O O O O O O O Hf O O Hf Hf O O O Hf Hf O O Hf O Hf Hf O Hf Hf Hf Hf O O Hf O Hf O O O O O O O O O O Hf O O O O Hf Hf Hf Hf O O O O Hf O Hf O O Hf O O O O O O Ho Ho Nb O O O O O O O Ho Nb Ho Ho O Ho O O", "tags": "0100111100100001010001101111000100100000111011001000101111110001101011012121122222111221122212221112111211211122221211112111212221121222222121111111111111111111111111", "positions_angstrom": [[7.958, 3.794, 7.553], [6.179, 8.603, 9.93], [5.118, 6.359, 5.253], [9.864, 5.05, 6.002], [2.948, 9.629, 9.453], [4.62, 4.366, 15.01], [2.994, 4.138, 14.811], [4.739, 0.892, 13.536], [9.252, 0.925, 7.704], [0.346, 1.408, 5.571], [4.638, 3.822, 11.736], [6.62, 9.999, 7.567], [1.799, 3.466, 8.515], [5.679, 4.941, 7.341], [5.818, 0.955, 5.394], [10.26, 8.045, 12.109], [1.825, 1.175, 6.249], [5.397, 9.444, 16.752], [1.164, 7.209, 6.46], [4.845, 2.131, 5.944], [5.746, 4.946, 5.709], [6.337, 3.687, 9.624], [7.06, 4.222, 12.12], [1.703, 10.051, 6.254], [1.055, 1.289, 10.233], [3.672, 8.912, 13.105], [6.576, 7.379, 10.898], [5.67, 6.048, 10.694], [5.318, 7.782, 7.582], [0.31, 5.913, 7.034], [3.46, 8.271, 5.908], [2.017, 5.369, 14.608], [8.858, 8.914, 8.733], [5.643, 9.071, 8.516], [3.097, 8.622, 10.665], [2.117, 8.838, 8.333], [7.311, 4.863, 5.244], [4.976, 3.59, 5.192], [1.847, 2.175, 7.537], [2.095, 8.552, 6.734], [9.296, 7.462, 9.362], [1.246, 1.468, 11.873], [8.005, 0.376, 10.225], [9.296, 1.217, 6.075], [9.864, 6.858, 13.159], [2.956, 3.944, 9.497], [4.357, 10.012, 8.834], [9.771, 6.56, 8.059], [8.044, 6.897, 10.279], [6.4, 3.652, 8.025], [5.002, 7.804, 5.982], [8.697, 2.614, 5.498], [10.439, 7.543, 10.534], [8.28, 0.032, 5.525], [10.474, 0.185, 9.833], [9.213, 9.299, 12.092], [2.713, 6.434, 12.033], [9.065, 10.498, 9.037], [8.335, 0.158, 11.832], [1.228, 8.656, 12.53], [6.719, 10.214, 5.929], [3.318, 1.574, 5.671], [5.481, 2.404, 7.454], [0.746, 2.779, 9.67], [0.027, 2.165, 12.804], [8.514, 4.124, 6.056], [2.452, 0.607, 9.864], [6.064, 8.851, 5.305], [5.92, 4.473, 10.975], [6.388, 7.943, 12.405], [1.253, 4.799, 7.766], [2.708, 8.021, 12.112], [6.277, 2.427, 21.984], [4.777, 7.029, 18.725], [7.742, 2.424, 23.376], [5.446, 6.227, 16.897], [9.777, 4.238, 20.044], [1.024, 5.927, 21.987], [1.024, 9.431, 21.984], [1.027, 2.43, 21.994], [9.0, 9.44, 21.786], [3.788, 7.681, 23.743], [2.946, 0.523, 19.742], [5.91, 5.308, 19.337], [8.719, 9.808, 18.792], [6.594, 4.172, 23.806], [3.751, 9.441, 21.787], [9.833, 8.186, 18.432], [2.041, 4.283, 20.312], [3.786, 4.179, 23.753], [5.164, 7.675, 22.277], [7.747, 5.924, 23.375], [7.016, 0.114, 12.733], [1.349, 7.68, 23.796], [9.002, 2.428, 21.794], [5.158, 0.677, 22.276], [5.589, 9.453, 13.585], [4.176, 9.788, 15.552], [4.047, 8.794, 17.666], [10.408, 0.68, 22.279], [4.268, 2.861, 18.695], [2.024, 9.374, 20.078], [9.568, 2.335, 19.433], [6.6, 7.675, 23.802], [1.699, 6.05, 19.524], [7.282, 7.05, 16.382], [7.747, 9.429, 23.373], [4.561, 4.392, 17.158], [8.276, 7.284, 19.463], [0.04, 0.76, 20.258], [2.496, 5.927, 23.373], [6.274, 9.426, 21.987], [2.495, 2.428, 23.381], [9.034, 4.179, 23.75], [2.728, 3.55, 16.34], [1.342, 0.677, 23.805], [9.166, 7.778, 16.564], [0.98, 2.482, 18.498], [0.425, 7.763, 20.187], [2.903, 3.015, 13.628], [9.034, 0.676, 23.751], [8.083, 5.341, 17.609], [6.292, 3.302, 16.991], [7.892, 5.28, 19.624], [6.591, 0.677, 23.802], [2.983, 7.642, 19.771], [3.784, 0.68, 23.749], [1.346, 4.181, 23.808], [10.412, 7.68, 22.274], [7.137, 9.216, 19.82], [6.04, 1.866, 18.577], [10.41, 4.176, 22.282], [5.641, 7.867, 20.283], [9.001, 5.93, 21.79], [9.038, 7.681, 23.743], [3.754, 5.925, 21.79], [2.495, 9.432, 23.371], [3.751, 2.432, 21.795], [5.159, 4.173, 22.281], [5.876, 0.436, 17.2], [6.275, 5.923, 21.991], [2.548, 2.484, 19.735], [1.238, 9.309, 18.162], [9.158, 1.497, 12.279], [3.318, 5.612, 18.277], [6.06, 0.446, 20.02], [1.64, 8.292, 15.531], [1.976, 0.64, 15.99], [2.478, 4.367, 11.602], [0.699, 2.528, 16.312], [2.452, 9.453, 16.607], [7.643, 3.137, 14.596], [6.322, 8.723, 15.446], [0.466, 1.67, 14.258], [7.57, 2.909, 19.382], [6.382, 8.488, 17.908], [7.729, 5.696, 15.062], [0.591, 6.422, 17.887], [0.389, 6.432, 15.597], [8.144, 3.834, 16.253], [2.626, 0.648, 13.764], [8.782, 4.878, 13.258], [9.115, 2.507, 17.272], [5.619, 2.898, 13.538], [0.072, 3.75, 12.524], [9.939, 4.337, 15.528]]}, "structure_after_r2SCAN": {"cell_angstrom": [10.5, 10.5, 29.0], "elements": "O O O O Si O Si O O O O O Si O O Si Si Si O Si Si O O O Si O Si O O Si O O O Si O O O O O Si Si O O Si O O O O O Si Si O O O O O O Si Si O Si O O O Si Si O O Si O O Si O Hf Hf O O O O O O O O O O O O Hf O O Hf Hf O O O Hf Hf O O Hf O Hf Hf O Hf Hf Hf Hf O O Hf O Hf O O O O O O O O O O Hf O O O O Hf Hf Hf Hf O O O O Hf O Hf O O Hf O O O O O O Ho Ho Nb O O O O O O O Ho Nb Ho Ho O Ho O O", "tags": "0100111100100001010001101111000100100000111011001000101111110001101011012121122222111221122212221112111211211122221211112111212221121222222121111111111111111111111111", "positions_angstrom": [[7.958, 3.794, 7.553], [6.209, 8.561, 9.902], [5.118, 6.359, 5.253], [9.864, 5.05, 6.002], [2.93, 9.686, 9.414], [5.04, 3.882, 14.765], [3.391, 3.859, 14.636], [4.782, 0.747, 13.201], [9.252, 0.925, 7.704], [0.346, 1.408, 5.571], [4.755, 3.754, 11.814], [6.62, 9.999, 7.567], [1.799, 3.466, 8.515], [5.679, 4.941, 7.341], [5.818, 0.955, 5.394], [10.367, 8.107, 12.072], [1.825, 1.175, 6.249], [5.95, 9.244, 16.541], [1.164, 7.209, 6.46], [4.845, 2.131, 5.944], [5.746, 4.946, 5.709], [6.304, 3.661, 9.612], [7.21, 4.141, 11.979], [1.703, 10.051, 6.254], [1.032, 1.32, 10.118], [3.82, 8.738, 13.093], [6.656, 7.346, 10.855], [5.725, 6.024, 10.719], [5.318, 7.782, 7.582], [0.31, 5.913, 7.034], [3.46, 8.271, 5.908], [2.581, 5.183, 14.253], [8.858, 8.914, 8.733], [5.643, 9.071, 8.516], [3.106, 8.806, 10.708], [2.117, 8.838, 8.333], [7.311, 4.863, 5.244], [4.976, 3.59, 5.192], [1.847, 2.175, 7.537], [2.095, 8.552, 6.734], [9.343, 7.481, 9.346], [1.311, 1.459, 11.739], [8.004, 0.349, 10.223], [9.296, 1.217, 6.075], [10.047, 6.834, 13.026], [2.898, 3.886, 9.587], [4.357, 10.012, 8.834], [9.771, 6.56, 8.059], [8.121, 6.85, 10.261], [6.4, 3.652, 8.025], [5.002, 7.804, 5.982], [8.697, 2.614, 5.498], [10.501, 7.652, 10.485], [8.28, 0.032, 5.525], [10.477, 0.159, 9.811], [9.303, 9.35, 12.124], [2.674, 6.455, 11.835], [9.063, 10.494, 9.026], [8.44, 0.2, 11.812], [1.33, 8.725, 12.536], [6.719, 10.214, 5.929], [3.318, 1.574, 5.671], [5.481, 2.404, 7.454], [0.639, 2.777, 9.558], [0.134, 2.127, 12.732], [8.514, 4.124, 6.056], [2.43, 0.682, 9.69], [6.064, 8.851, 5.305], [5.962, 4.443, 10.98], [6.584, 7.941, 12.346], [1.253, 4.799, 7.766], [2.777, 8.011, 12.07], [6.804, 2.174, 21.675], [5.26, 6.81, 18.447], [8.268, 2.171, 23.067], [5.926, 5.986, 16.609], [10.352, 4.004, 19.736], [1.55, 5.674, 21.678], [1.551, 9.178, 21.674], [1.553, 2.177, 21.684], [9.526, 9.187, 21.477], [4.315, 7.428, 23.433], [3.495, 0.271, 19.433], [6.408, 5.045, 19.033], [9.252, 9.563, 18.502], [7.121, 3.919, 23.497], [4.278, 9.188, 21.478], [10.345, 7.933, 18.132], [2.576, 4.019, 20.03], [4.313, 3.926, 23.444], [5.691, 7.422, 21.968], [8.273, 5.671, 23.066], [7.165, 0.271, 12.789], [1.876, 7.427, 23.486], [9.529, 2.175, 21.485], [5.685, 0.424, 21.967], [5.71, 9.416, 13.496], [4.75, 9.744, 15.389], [4.572, 8.58, 17.384], [10.935, 0.427, 21.969], [4.811, 2.607, 18.424], [2.526, 9.152, 19.77], [10.127, 2.102, 19.133], [7.126, 7.422, 23.493], [2.208, 5.789, 19.243], [7.764, 6.86, 16.114], [8.273, 9.176, 23.063], [5.074, 4.153, 16.913], [8.802, 7.037, 19.165], [0.599, 0.495, 19.954], [3.023, 5.674, 23.063], [6.8, 9.173, 21.678], [3.022, 2.175, 23.072], [9.561, 3.926, 23.44], [3.104, 3.454, 16.206], [1.869, 0.424, 23.496], [9.684, 7.501, 16.266], [1.505, 2.212, 18.216], [0.937, 7.513, 19.883], [2.904, 2.731, 13.588], [9.56, 0.423, 23.442], [8.565, 5.124, 17.33], [6.826, 3.078, 16.732], [8.386, 5.012, 19.328], [7.118, 0.424, 23.492], [3.478, 7.411, 19.476], [4.311, 0.427, 23.44], [1.872, 3.928, 23.498], [10.938, 7.427, 21.965], [7.688, 8.967, 19.552], [6.607, 1.668, 18.32], [10.937, 3.924, 21.972], [6.177, 7.606, 19.991], [9.528, 5.677, 21.481], [9.565, 7.428, 23.434], [4.28, 5.672, 21.481], [3.022, 9.179, 23.062], [4.278, 2.179, 21.486], [5.685, 3.92, 21.972], [6.5, 0.215, 16.982], [6.802, 5.67, 21.681], [3.082, 2.232, 19.448], [1.752, 9.086, 17.854], [9.259, 1.582, 12.087], [3.843, 5.36, 18.047], [6.636, 0.226, 19.748], [2.256, 7.969, 15.334], [2.369, 0.374, 15.593], [2.596, 4.34, 11.728], [1.173, 2.298, 16.047], [2.962, 9.255, 16.32], [8.136, 2.978, 14.304], [6.773, 8.511, 15.216], [0.516, 1.443, 14.115], [8.117, 2.75, 19.127], [6.906, 8.255, 17.66], [8.142, 5.467, 14.821], [1.127, 6.182, 17.586], [0.906, 6.178, 15.364], [8.66, 3.619, 15.974], [2.667, 0.49, 13.378], [8.97, 4.885, 12.941], [9.61, 2.257, 17.013], [6.091, 2.532, 13.279], [0.281, 3.721, 12.499], [10.468, 4.149, 15.405]]}, "notes_on_the_results": {"known_limit": "Where our DFT code holds a lanthanide's 4f shell in the core, it uses pslibrary's PAW files with an added f projector. That projector was set by agreement with VASP, so a repeat in VASP isn't wholly independent. "}, "run_times": ["melt and quench of 2 cells with the learned potential PET-MAD, 64 runs (166 atoms): 2,017 to 4,886 s each on 4 vCPUs (AMD EPYC, Intel Xeon).", "r²SCAN relaxation in our DFT code, 128 runs (166 atoms): 128 to 1,450 s each on 16 vCPUs (AMD EPYC, Intel Xeon).", "HSE06 single point in our DFT code, 4 runs (166 atoms): 413 to 630 s each on 16 vCPUs (AMD EPYC)."]}